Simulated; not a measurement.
{"formula": "AuCrTe2", "space_group": "R-3m", "property": "magnetic ground state among collinear orders", "method": {"name": "r²SCAN+rVV10", "program": "dft", "known_error": "On insulators without a U in our tests, it told rightly whether a magnet has a net moment or is an antiferromagnet in 124 of 135, missed measured ordered moments by 0.4 μB on average, and gave an order to 9 of 22 that really have none. Its competing phases and elements may have used one too. Put on one zero, their energies agreed within 0.13 meV per atom in nine of ten, but about one magnetic run in fifty ended in another state."}, "notes": ["The moments are spins alone, and a site's is that within a sphere whose radius is about 0.4 of its atom's shortest bond.", "The values with spin–orbit coupling rest on a further run, with no atom moved and the spins started along c. All the others leave it out."], "caution": "Some of these results are doubtful; see the notes after them.", "structure": {"cell": {"a": 4.002, "c": 24.02}, "sites": [["Au", "3a", 0, 0, 0], ["Cr", "3b", 0, 0, 0.5], ["Te", "6c", 0, 0, 0.1069]], "relaxed_in": "r²SCAN+rVV10", "starting_structure": "a calculated one from the Alexandria database"}, "values": {"magnetic_order": "antiferromagnetic", "kind_of_order_is_decided_in_this_method": false, "net_moment_μB_per_formula_unit": 0.0, "site_moments_μB": {"Cr": [3.08, -3.08], "Te": [0.1, -0.1]}, "with_spin_orbit": {"sizes_of_spin_moments_μB": {"Cr": 3.09}}, "without_it_on_the_same_k_points": {"sizes_of_spin_moments_μB": {"Cr": 3.08}}, "list_of_orders": [{"order": "the ground state's order (spins opposed in none of the Cr–Cr pairs at 4.00 Å and all at 8.33 Å)", "energy_meV_per_magnetic_atom": -1.3}, {"order": "spins opposed in none of the Cr–Cr pairs at 4.00 Å and half at 8.33 Å", "energy_meV_per_magnetic_atom": -0.5}, {"order": "parallel spins", "energy_meV_per_magnetic_atom": 0}, {"order": "spins opposed in 1/3 of the Cr–Cr pairs at 4.00 Å and 1/6 at 8.33 Å", "energy_meV_per_magnetic_atom": 12.1}]}, "ground_state": {"method": "r²SCAN+rVV10", "program": "dft", "energy_above_hull_meV_per_atom": 83}, "notes_on_the_results": {"notes": ["By their coarse meshes of k-points, the list's energies can be several meV off.", "The magnetic order is undecided, since the lowest states are too close to rank with confidence. One of them has a net moment of 3.0 μB per formula unit, and the values are for another. Spins are parallel out to 8.00 Å, and opposed in all of the Cr–Cr pairs at 8.33 Å and in all at 9.24 Å. The spins form alternating (001) layers, 8.0 Å apart.", "This is the lowest state found from seven collinear starts. The list's distances and energies, per Cr, are from rougher runs with fewer k-points, on the structure relaxed from parallel spins. With the full k-points, and relaxed only where that promised a gain, this state lies 1.9 meV per Cr below parallel spins. Relaxing this order promised next to no gain, so its structure is the one to which the parallel start relaxed. The list leaves out further states, from +36 up.", "Calculated moments can open a gap as narrow as this crystal's in one that is really a metal, as r²SCAN's do in TaSe₂, though a real gap may also be wider."]}}